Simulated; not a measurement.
{"formula": "Nb2CoZn3", "space_group": "P6_3/mmc", "property": "electric field gradients and quadrupole couplings", "method": {"name": "r²SCAN", "program": "dft", "known_error": "In our tests on 74 crystals, none a known magnet or with a U, 83 quadrupole couplings lay typically 10% from the measured ones, but small ones can be far off, and in four salts with nearly degenerate d orbitals Fe's Mössbauer splittings were mostly 1.6 to 3 times too large."}, "notes": ["The gradients are for atoms at rest. Vzz is the tensor's principal value of largest size. A coupling is the size of eQVzz/h, for the isotope's tabulated quadrupole moment Q (Stone, IAEA, INDC(NDS)-0833, 2021).", "The gradients are those of the magnetic state, whose order, uneven filling of the orbitals or slight distortion can give a site a gradient or an asymmetry that the structure's symmetry forbids. Where it makes a site's atoms differ, the largest is given. An NQR line leaves out the hyperfine field of that order, which would split it.", "The remaining notes are on the crystal's structure and ground state.", "r²SCAN puts the magnetic metals Cr, Fe and Co too low in energy beside many of their compounds, so one that has been made can seem unstable, most of all where that element is among its competing phases.", "r²SCAN can give a metal moments that are too large, or that the real one lacks, and can choose the wrong order."], "caution": "Some of these results are doubtful; see the notes after them.", "structure": {"cell": {"a": 4.928, "c": 8.17}, "sites": [["Nb", "4f", "1/3", "2/3", 0.0615], ["Co", "2a", 0, 0, 0], ["Zn", "6h", 0.831, 0.662, 0.25]], "relaxed_in": "r²SCAN", "starting_structure": "a calculated one from the Alexandria database"}, "values": {"sites": {"Nb": {"Vzz_1e21_V_per_m2": 2.4, "asymmetry": 0.0, "Vzz_axis": "along c (towards a neighbouring Nb)", "isotope": "93Nb", "quadrupole_coupling_size_MHz": 18.6, "highest_NQR_line_MHz": 3.1}, "Co": {"Vzz_1e21_V_per_m2": 3.06, "asymmetry": 0.0, "isotope": "59Co", "quadrupole_coupling_size_MHz": 31.1, "highest_NQR_line_MHz": 6.67}, "Zn": {"Vzz_1e21_V_per_m2": 4.03, "asymmetry": 0.73, "isotope": "67Zn", "quadrupole_coupling_size_MHz": 11.9, "highest_NQR_line_MHz": 3.29}}}, "ground_state": {"method": "r²SCAN", "program": "dft", "energy_above_hull_meV_per_atom": 58, "magnetic_order": "antiferromagnetic"}, "notes_on_the_results": {"notes": ["By Löwdin's projections, Nb's d orbitals hold 4.71 electrons, and dxy + dx²−y² − (dxz + dyz)/2 − dz² is −0.03, with z along the axis of Vzz. These counts move charge from anions to cations, so they compare only between sites with like neighbours, and to about 0.03 electron. A positive imbalance makes Vzz more positive, but uneven p orbitals, which aren't counted, often outweigh it.", "At Co and Zn, a coarser mesh of k-points may change the gradient by up to a quarter, or by 0.04 × 10²¹ V/m² where it is small."]}, "run_times": {"this_property": ["r²SCAN single point with electric field gradients, 2 runs (12 atoms, spin-polarised): 16 s (600 k-points) and 32 s (1,352 k-points) on 16 vCPUs (AMD EPYC).", "r²SCAN single point (12 atoms, 600 k-points, spin-polarised): 57 s on 16 vCPUs (Intel Xeon).", "Together these used 28 vCPU-minutes."]}}